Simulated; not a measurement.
{"step": "Al(dmap)(CH3)2* → Al(dmap)(CH3)* + CH3*", "abbreviations": {"dmap": "1-dimethylamino-2-propoxide, C5H12NO"}, "face": "NiAl(100)", "about": "Part of a network of reactions for the thermal atomic layer deposition of NiAl on itself. The slab was cut from the crystal at rev-vdW-DF2's lattice (a = 2.881 Å), and is 8.6 Å thick, with its lowest 57% of atoms held and Al outermost. In rev-vdW-DF2 its surface energy is 26% above that of the lowest face that was tried, (110), at chemical potentials midway between those of the film's equilibria with its two neighbouring solids. In rev-vdW-DF2's tests of this slab with Cl, CO and an adatom, a finer k-mesh than the energies' moved an energy of adsorption by up to 0.02 eV (1.4%), a wider cell (where the site was the same) by 0.007 eV (0.4%), and more held layers by 0.03 eV (1.9%), where the percentages are of those energies' mean size.", "method": "Plane-wave PAW DFT in our DFT code. rev-vdW-DF2 made the structures and vibrations, from starts that learned potentials proposed, and r²SCAN+rVV10, optB88-vdW and RPBE are single points on those structures. optB88-vdW is close kin to rev-vdW-DF2, so their agreement shows little, and RPBE has no dispersion, so it binds large fragments too weakly. A star marks what is adsorbed. Each fragment is alone in its cell on a clean face, where a film that grows is crowded and rough. Energies are electronic, with no zero-point energy unless they say so. The slab is Al72Ni54, with its lowest 72 atoms held, in a cell of 1.49 nm² by 27.5 Å, with a dipole correction. Its k-mesh is 2×2 shifted for structures and 3×3 shifted for energies, which are extrapolated from a Gaussian smearing of 0.2 eV. Each energy had a search for lower electronic states. rev-vdW-DF2's also tested for a magnet, and the other methods have spin only where it found one. Wavenumbers are with the slab held still, so by the reduced mass the stretch of a bond to one of its atoms is too low, by up to about half where that atom is much the lighter. Reactants and products are each at their lowest found, and apart, from runs that aren't among those timed here. Free molecules and solids were relaxed in rev-vdW-DF2 too, in cells and meshes of their own, and each method has one cutoff for them and the slab. Atoms count as bonded within 1.22 times the sum of their covalent radii plus 0.1 Å, and hollows of different stacking aren't told apart.", "search": "The learned potential PET-MAD began 18 scans and 40 guesses with the bonds half made, and refined the lowest, which it also tried at 24 other places. Another learned potential climbed from 32 copies of the lowest tops. DFT tried 4 of the lowest paths, and a lower one may exist. Moves between sites and conformers are taken to be faster than the step. One calculator jumped between all these structures, which is the likely cause of any warning on its trajectory's energy.", "known_errors": ["Against 15 barriers of small molecules on Ru, Rh, Ir and NiAl, derived from measurements (three are those of functionals that match molecular beams, one of them RPBE), the mean absolute error was 0.41 eV (46% of the mean size) in rev-vdW-DF2, 0.50 (55%) in r²SCAN+rVV10, 0.35 (39%) in optB88-vdW and 0.16 (18%) in RPBE. On average rev-vdW-DF2 put the 7 from the gas 0.56 eV (77%) too low, the 5 splittings on the surface 0.29 eV (31%) too low and the 3 recombinations 0.28 eV (22%) too high. In rev-vdW-DF2, 29 differences between them of over 0.2 eV (0.87 on average) were 58% off, and 86% had the right sign. So rev-vdW-DF2 missed our pass mark (0.2 eV and 25%, with differences under 50% off and 85% right in sign). RPBE met it. Trends between faces are barely tested. No measured case had a halogen, a precursor or a large ligand, or was on Mo or a silicide.", "In all 26 whole reactions that were checked against tabulated enthalpies (of metal halides, carbonyls and RuO₄), all four methods put the way from the gaseous precursor to the film too far uphill, by a mean 1.6 to 1.9 eV a molecule (47% to 57% of the mean size). Their spread doesn't show this error, and how it's shared among the steps is unknown.", "A random 162 steps were searched again on PET-MAD alone, about three times as hard and from another seed. In rev-vdW-DF2 its top was over 0.1 eV lower (about 14% of a typical barrier) in 24, and that much higher in 11. Only 10 of the lower ones were converged saddles that lead to the products, and those were at most 0.5 eV lower.", "As a test of the program alone, VASP made r²SCAN+rVV10 single points on the same structures for 1099 steps of smaller fragments without spin. Its barriers differed from our DFT code's by a mean 0.004 eV (0.6% of their mean size), and by at most 0.03."], "outcome": "On the lowest proposed path DFT found no saddle, and its start relaxed straight to the products. The top is no stationary point: DFT relaxed it with its reacting coordinates held where PET-MAD's path was highest, and with springs on any other bond within the adsorbate that was about to part.", "top_above_the_reactants_eV": {"rev-vdW-DF2": -0.02, "r²SCAN+rVV10": 0.01, "optB88-vdW": -0.02, "RPBE": -0.04, "range": "0.05 eV, of values near zero (0.03 eV without RPBE)"}, "top_above_the_free_molecule_eV": {"rev-vdW-DF2": -2.26, "r²SCAN+rVV10": -2.45, "optB88-vdW": -2.34, "RPBE": -0.6, "range": "1.85 eV, 97% of their mean size (0.19 eV without RPBE)", "signs": "agree"}, "reaction_energy_eV": {"r²SCAN+rVV10": -0.33, "optB88-vdW": -0.47, "RPBE": -0.78, "signs": "agree"}, "rates": {"about": "By transition-state theory, at kT/h over the highest in free energy of the top and the two sides, with no tunnelling, diffusion or count of equivalent paths. Where two fragments meet, a constant is per site, and is to be multiplied by both coverages. The adsorbate's atoms vibrate harmonically on a rigid slab, with imaginary modes and those under 50 cm⁻¹ raised to that, which understates the entropy of what is loosely bound.", "°C": [200, 300, 400], "forward": {"rev-vdW-DF2_zero_point_change_to_the_top_eV": 0.0, "rev-vdW-DF2_prefactor_over_the_top_at_300_°C_per_s": "3.3e+12", "log10_rate_constant_per_s": {"rev-vdW-DF2": [12.7, 12.7, 12.7], "r²SCAN+rVV10": [12.5, 12.5, 12.5], "optB88-vdW": [12.7, 12.7, 12.7], "RPBE": [13.0, 12.9, 12.9], "range": [0.5, 0.4, 0.4], "range_without_RPBE": [0.2, 0.2, 0.2]}}, "backward": {"rev-vdW-DF2_zero_point_change_to_the_top_eV": 0.0, "rev-vdW-DF2_prefactor_over_the_top_at_300_°C_per_s": "1.2e+11", "log10_rate_constant_per_s": {"rev-vdW-DF2": [6.8, 7.5, 8.0], "r²SCAN+rVV10": [7.5, 8.1, 8.5], "optB88-vdW": [6.3, 7.1, 7.7], "RPBE": [3.3, 4.6, 5.6], "range": [4.2, 3.5, 2.9], "range_without_RPBE": [1.2, 1.0, 0.8]}}, "from_the_gas": {"about": "Of an ideal gas that is trapped at every collision, and then either leaves or takes this step, on 15 sites a nm².", "collisions_per_site_and_s_at_10_Pa": [6400.0, 5800.0, 5400.0], "log10_chance_per_collision": {"rev-vdW-DF2": [0.0, 0.0, 0.0], "r²SCAN+rVV10": [0.0, 0.0, 0.0], "optB88-vdW": [0.0, 0.0, 0.0], "RPBE": [-1.2, -2.1, -2.8], "range": [1.2, 2.1, 2.8], "range_without_RPBE": [0.0, 0.0, 0.0]}}}, "in_rev-vdW-DF2": {"apart": {"Al(dmap)(CH3)2*": "Al to 3 Al; C to 1 Al; O to 1 Al; N to 1 Al", "Al(dmap)(CH3)*": "Al to 2 Al; O to 1 Al", "CH3*": "C to 1 Al"}, "along_the_path": {"top": {"eV_against_the_top_on_the_structures_mesh": 0.0, "parting_Al1–C2_Å": 2.39, "bonded": "Al to 3 Al; C to 1 Al; O to 1 Al; N to 1 Al"}, "after": {"eV_against_the_top_on_the_structures_mesh": -0.53, "parting_Al1–C2_Å": 4.84, "bonded": "Al to 4 Al; C to 1 Al; O to 1 Al; N to 1 Al"}}, "at_the_top": {"bonds_to_the_slab_Å": {"Al1–Al(s)": [2.5, 3.08, 3.09], "C2–Al(s)": [2.09], "O16–Al(s)": [1.94], "N20–Al(s)": [2.21]}, "own_bonds_Å": {"Al1–C2": 2.39, "Al1–C6": 1.97, "C10–C14": 1.52, "Al1–O16": 1.88, "C14–O16": 1.46, "C14–C17": 1.53, "C17–N20": 1.5, "N20–C21": 1.49, "N20–C25": 1.49}, "bader_charge_e": "not given, as its basins were doubtful", "work_function_eV": {"clean": 4.24, "with_it": 3.25}, "largest_move_of_a_slab_atom_Å": 0.27, "wavenumbers_cm-1": "30 62 79 95 103 130 141 143 158 166 196 201 218 226 240 244 273 283 299 311 325 372 395 427 451 465 496 542 553 609 616 645 669 817 838 905 912 971 993 1033 1074 1090 1125 1136 1166 1177 1182 1206 1270 1306 1344 1358 1363 1368 1384 1386 1402 1409 1410 1414 1421 1429 1436 1440 1446 1446 2842 2842 2896 2901 2901 2909 2923 2954 2956 2969 2978 2989 2995 3001 3006 3009 3017 3036", "structure_Å": "Al1 0.00 0.00 2.26; C2 -2.03 1.25 2.19; H3 -2.79 2.05 2.11; H4 -1.30 1.74 2.86; H5 -2.53 0.43 2.74; C6 -0.14 -0.63 4.12; H7 -0.56 0.10 4.83; H8 -0.78 -1.52 4.14; H9 0.85 -0.94 4.50; C10 1.19 2.50 4.07; H11 1.60 3.37 4.59; H12 1.29 1.63 4.73; H13 0.12 2.70 3.89; C14 1.94 2.31 2.76; H15 1.78 3.20 2.13; O16 1.43 1.19 1.98; C17 3.44 2.11 2.99; H18 3.77 1.17 2.52; H19 3.67 2.05 4.07; N20 4.29 3.20 2.41; C21 5.68 2.92 2.87; H22 6.37 3.68 2.47; H23 6.00 1.93 2.51; H24 5.71 2.94 3.97; C25 3.91 4.52 3.00; H26 4.62 5.28 2.64; H27 3.95 4.46 4.10; H28 2.90 4.82 2.67; Al(s) 1.91 1.09 0.10; Al(s) -1.93 1.09 0.11; Al(s) -0.01 -1.01 -0.03; Al(s) 4.15 3.22 0.20"}}, "notes": ["Whatever has over nine atoms other than H is in a wider cell than the rest. Each energy is taken against its own cell's clean slab.", "No barrier was sought between the gas and its adsorbed state.", "In RPBE the top lies below the reactants or the products, so the barrier is only the rise to the higher of those."], "run_times": ["a search for a fragment's poses with the learned potential PET-MAD (154 atoms): 1,309 s on 16 vCPUs (AMD EPYC).", "a search for a step's saddles with the learned potential PET-MAD (154 atoms): 2,309 s on 16 vCPUs (Intel Xeon).", "rev-vdW-DF2 search for a saddle and its ends in our DFT code, with the learned potential PET-MAD choosing the steps, 2 runs (154 atoms): 278 to 1,516 s each on 16 vCPUs (AMD EPYC).", "rev-vdW-DF2 relaxation of a slab in our DFT code (126 atoms): 69 s on 16 vCPUs (Intel Xeon).", "rev-vdW-DF2 single point on a slab in our DFT code, with a search for lower electronic states, 3 runs (126 to 154 atoms): 41 to 771 s each on 16 vCPUs (AMD EPYC).", "r²SCAN+rVV10 single point on a slab in our DFT code, with a search for lower electronic states, 2 runs (126 to 154 atoms): 311 to 656 s each on 16 vCPUs (Intel Xeon).", "optB88-vdW single point on a slab in our DFT code, with a search for lower electronic states, 2 runs (126 to 154 atoms): 124 to 259 s each on 16 vCPUs (AMD EPYC, Intel Xeon).", "RPBE single point on a slab in our DFT code, with a search for lower electronic states, 2 runs (126 to 154 atoms): 96 to 196 s each on 16 vCPUs (Intel Xeon).", "searches for saddles and their ends with a learned potential, and not DFT (154 atoms): 27 s on one shared H100.", "rev-vdW-DF2 force constants of an adsorbate by finite differences in our DFT code, 5 runs (154 atoms): 799 to 1,955 s each on 16 vCPUs (AMD EPYC, Intel Xeon)."]}